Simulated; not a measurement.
{"formula": "CoRh2Ir", "space_group": "I-4m2", "property": "magnetocrystalline anisotropy and orbital moments", "method": {"name": "r²SCAN with spin–orbit coupling, in the projected form, by second variation, summed by tetrahedra", "program": "dft", "known_error": "On 20 ferromagnetic metals in our tests, given their measured structures and orders, it had the measured easy direction for 16 and the anisotropy constant within a factor of two for 10, but another order can reverse its sign. r²SCAN has no unique form for spins that can tilt. On 60 random magnets with small cells, in the DFT code but with smearing, older PAW data and coarser k-meshes, the spin–orbit part in its multicollinear form, which we trust less, differed from the projected form's by a median of 21%, and had the other sign for 6. In the projected form, second variation came within 10% of self-consistent runs for 56 of the 58 of those that had both."}, "notes": ["The anisotropy is for 0 K, and includes the dipolar energy. We haven't tested the orbital moments against measurements.", "An element's sites are numbered as they come in the structure.", "The remaining notes are on the crystal's structure and ground state.", "r²SCAN puts the magnetic metals Cr, Fe and Co too low in energy beside many of their compounds, so one that has been made can seem unstable, most of all where that element is among its competing phases.", "r²SCAN can give a metal moments that are too large, or that the real one lacks, and can choose the wrong order."], "caution": "Some of these results are doubtful; see the notes after them.", "values": {"anisotropy_constant_MJ_per_m3": 0.39, "anisotropy_energy_meV_per_magnetic_atom": 0.13, "easy_axis": "c", "direction_is_clear_of_the_k_point_error": false, "spin_magnetisation_T": 0.6, "orbital_moments_μB": {"spins along c": {"Co": 0.087, "Rh1": -0.001, "Rh2": 0.029, "Ir": 0.029}, "spins along [110]": {"Co": 0.098, "Rh1": 0.004, "Rh2": 0.036, "Ir": 0.017}}}, "structure": {"cell": {"a": 3.792, "c": 7.413}, "sites": [["Co", "2a", 0, 0, 0], ["Rh", "2b", 0, 0, 0.5], ["Rh", "2c", 0, 0.5, 0.25], ["Ir", "2d", 0, 0.5, 0.75]], "relaxed_in": "r²SCAN", "starting_structure": "a calculated one from the Alexandria database"}, "ground_state": {"method": "r²SCAN", "program": "dft", "energy_above_hull_meV_per_atom": 28, "magnetic_order": "ferromagnetic"}, "notes_on_the_results": {"notes": ["Spin–orbit coupling is added to the collinear state by second variation. In r²SCAN the spin moments within atomic spheres are Co 2.15, Rh1 0.04, Rh2 0.36, Ir 0.30 μB. The magnetic atoms are taken to be those of Co.", "The easy axis comes out as c. Spins at right angles to it, along [110], cost 0.130 meV per magnetic atom more, so K = 0.390 MJ/m³, to within about 0.264 from the k-points and how they are summed. K is too near its error, so which direction is easier isn't settled.", "In meV per magnetic atom, the energy along [110] less that along c is made of +0.075 from spin–orbit coupling in second variation with smearing, +0.052 from removing the smearing and +0.002 from the dipolar fields between the atoms (without a sample's shape). Half the change in each element's spin–orbit energy is Co −0.401, Rh −0.023, Ir +0.349. That splits what two elements cause together equally between them, and would add up to the first part if second order were exact. Here the shares add up to −0.074, which is far from it, so they are at best a rough guide to which element causes the anisotropy.", "Orbital moments are means over a site's atoms, projected on orthogonalised (Löwdin) atomic orbitals, in second variation, and positive where parallel to the atom's spin.", "The anisotropy field 2|K|/M would be 1.65 T and the hardness 1.18, but no field, magnetic hardness or energy product is given as a value, since K's sign isn't settled.", "The elements' parts nearly cancel, so second variation may be far off a self-consistent result.", "The dipolar part is summed over the spin density of the run without spin–orbit coupling. It leaves out each atom's field on itself, taking an atom to be all the points that lie nearest to it.", "In its projected form, r²SCAN sees the spin density only along the direction that is being tested, so a tilt of the spins away from that direction has no exchange field.", "By the DFT code's own check, second variation's spin–orbit part may be off even in sign, through terms of higher order in the coupling or too coarse a k-mesh.", "The finest k-mesh has 23,328 points. The directions' energies are summed on it by tetrahedra, which have no smearing but converge more slowly with the k-mesh. The density, the spin and orbital moments and the elements' shares have a Gaussian smearing of 0.1 eV. The PAW data and the cutoff, of 627 eV, are the defaults of the DFT code."]}, "run_times": {"this_property": ["r²SCAN single point (4 atoms, 864 k-points, spin-polarised): 14 s on 4 vCPUs (Intel Xeon).", "NumPy and SciPy, dipolar sum over the spin density: 1 s on 4 vCPUs (Intel Xeon).", "r²SCAN single point with force-theorem magnetic anisotropy, continued from the converged state, 2 runs (4 atoms, 864 k-points, spin-polarised): 2.1 min (6,912-point k-mesh for the non-self-consistent bands) and 5.5 min (23,328-point k-mesh for the non-self-consistent bands) on 4 vCPUs (Intel Xeon).", "Together these used 31 vCPU-minutes."]}}